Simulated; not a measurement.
{"formula": "Sr2ZnTiS5", "space_group": "Cmc2_1", "property": "relaxed structure and formation energy", "method": {"name": "r²SCAN", "program": "dft", "known_error": "On compounds other than oxides and halides in our tests, it missed measured formation enthalpies by 0.06 eV per atom and volumes by 1.6% on average. Its competing phases and elements may have used one too. Put on one zero, their energies agreed within 0.13 meV per atom in nine of ten, but about one magnetic run in fifty ended in another state."}, "notes": ["A learned potential took the relaxation's first steps, and DFT finished it. No distortion of lower symmetry was looked for, except any that an order of spins or orbitals brings, so the crystal may be unstable against one.", "The hull is built from a list of measured and predicted phases of these elements, in the same method. Most of those were relaxed by a learned potential and then loosely by DFT, which in a few left the potential's cell as it was.", "In our tests the cohesive energies of 22 transition metals missed by 0.4 eV per atom on average, and a compound carries its elements' errors in proportion.", "A label such as Sr1 counts that element's sites, in the structure's order.", "Our list of phases has no other structure of this formula, so none was compared."], "caution": "Some of these results are doubtful; see the notes after them.", "structure": {"cell": {"a": 3.819, "b": 17.134, "c": 12.116}, "sites": [["Sr", "4a", 0, 0.1098, 0], ["Sr", "4a", 0, 0.1277, 0.38], ["Zn", "4a", 0, 0.4404, 0.2387], ["Ti", "4a", 0, 0.2139, 0.6689], ["S", "4a", 0, 0.0677, 0.6341], ["S", "4a", 0, 0.2829, 0.0357], ["S", "4a", 0, 0.3015, 0.3066], ["S", "4a", 0, 0.3501, 0.6837], ["S", "4a", 0, 0.4998, 0.4037]], "relaxed_in": "r²SCAN", "before_relaxation": {"source": "a calculated one from the Alexandria database", "space_group": "Cmc2_1", "cell": {"a": 3.834, "b": 17.251, "c": 12.152}, "sites": [["Sr", "4a", 0, 0.1105, 0], ["Sr", "4a", 0, 0.1273, 0.3798], ["Zn", "4a", 0, 0.4393, 0.2385], ["Ti", "4a", 0, 0.2143, 0.6686], ["S", "4a", 0, 0.069, 0.6323], ["S", "4a", 0, 0.2827, 0.0354], ["S", "4a", 0, 0.3006, 0.3065], ["S", "4a", 0, 0.3501, 0.6833], ["S", "4a", 0, 0.4993, 0.4042]]}}, "values": {"formation_energy_eV_per_atom": -1.762, "energy_above_hull_meV_per_atom": 50, "cohesive_energy_eV_per_atom": 4.49, "band_gap_eV": 0.66, "gap_is_direct": true, "least_direct_gap_eV": 0.66, "density_g_per_cm3": 3.76, "volume_Å3_per_atom": 22.02, "magnetic_order": "none", "dimensions_of_bonding": 3, "is_polar": true, "nearest_neighbours_Å": {"Zn–S": 2.24, "Ti–S": 2.34, "Sr–S": 2.92}, "neighbours": {"Sr1": "8 S (5 at 2.92 to 3.01 and 3 at 3.38 to 3.45 Å)", "Sr2": "8 S at 2.92 to 3.24 Å", "Zn": "4 S (1 at 2.24, 2 at 2.30 and 1 at 2.52 Å) [ZnS₄, with angles of 97, 98, 113 and 121°]", "Ti": "6 S at 2.34 to 2.55 Å [TiS₆ octahedron, angles 82 to 100°]", "S1": "2 Zn at 2.30 Å (113° apart), 1 Ti at 2.54 Å and 2 Sr at 3.24 and 3.45 Å", "S2": "2 Ti at 2.50 Å (100° apart) and 3 Sr (1 at 3.00 and 2 at 3.09 Å)", "S3": "1 Zn at 2.52 Å, 2 Ti at 2.55 Å and 3 Sr (1 at 3.11 and 2 at 3.38 Å)", "S4": "1 Ti at 2.34 Å and 4 Sr (2 at 3.01 and 2 at 3.07 Å)", "S5": "1 Zn at 2.24 Å and 4 Sr at 2.92 Å"}, "shortest_distances_of_other_pairs_Å": {"Zn–Ti": 3.37, "Sr–Zn": 3.8, "Sr–Ti": 3.8, "Sr–Sr": 3.82, "Zn–Zn": 3.82, "Ti–Ti": 3.82}, "lowest_mixture_of_other_formulas": [{"formula": "SrS", "space_group": "Fm-3m", "share_of_atoms": 0.444, "formation_energy_eV_per_atom": -2.464, "structure_is_from": "the Materials Project"}, {"formula": "TiS2", "space_group": "P-3m1", "share_of_atoms": 0.333, "formation_energy_eV_per_atom": -1.498, "structure_is_from": "the Materials Project"}, {"formula": "ZnS", "space_group": "F-43m", "share_of_atoms": 0.222, "formation_energy_eV_per_atom": -0.982, "structure_is_from": "the Materials Project"}], "energy_above_that_mixture_meV_per_atom": 50}, "notes_on_the_results": {"notes": ["With a gap as narrow as this crystal's, r²SCAN can put the wrong valley lowest, as it does in Ge.", "Through its 8 S, Sr1 shares faces with 3 Sr, edges with 3 Sr, 2 Zn and 3 Ti, and corners with 4 Sr, 2 Zn and 3 Ti. Through its 8 S, Sr2 shares faces with 3 Sr and 1 Ti, edges with 3 Sr and 2 Ti, and corners with 4 Sr, 5 Zn and 2 Ti. Through its 4 S, Zn shares edges with 2 Sr and 2 Ti, and corners with 7 Sr and 2 Zn (Zn–S–Zn 113°). Through its 6 S, Ti shares a face with 1 Sr, edges with 5 Sr, 2 Zn and 2 Ti, and corners with 5 Sr.", "The formation energy is relative to fcc Sr (ferromagnetic in r²SCAN, unlike the real metal; the moments lower that metal by about 8 meV per Sr atom), hcp Zn, ω-Ti (lower in r²SCAN than its usual form) and orthorhombic S₈.", "No moments survive from a start with parallel spins.", "The band gap is direct, at Γ. The conduction bands are as low at the zone-boundary point k = (0, 1, 0), to within 0.01 eV. Here k is in the reciprocal axes of the conventional cell.", "At its size, the gap in r²SCAN is typically 20 to 40% too narrow, by our tests, and can be under half the real one."]}, "run_times": {"relaxation_and_ground_state": ["The learned potential PET-MAD, first guess at the structure, which DFT may not use (18 atoms): 14 s on 4 vCPUs (AMD EPYC).", "r²SCAN single point, 2 runs (18 atoms): 27 s (24 k-points, spin-polarised) and 34 s (120 k-points) on 4 vCPUs (AMD EPYC).", "r²SCAN single point (18 atoms, 160 k-points): 17 s on 16 vCPUs (AMD EPYC).", "r²SCAN relaxation (18 atoms, 81 k-points, 7 steps): 23 s on 16 vCPUs (AMD EPYC).", "r²SCAN single point with band energies (18 atoms, 81 k-points, bands at 98 k-points): 31 s on 16 vCPUs (AMD EPYC).", "r²SCAN single point with band energies (18 atoms, 81 k-points, bands at 8 k-points): 35 s on 4 vCPUs (AMD EPYC).", "Together these used 26 vCPU-minutes."]}}